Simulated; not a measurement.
{"formula": "Ti9ZnGa2", "space_group": "P4/mmm", "property": "relaxed structure and formation energy", "method": {"name": "r²SCAN", "program": "dft", "known_error": "On alloys and other crystals with few anions or none in our tests, it missed measured formation enthalpies by 0.05 eV per atom and volumes by 1.5% on average. Its competing phases and elements may have used any of our builds. Put on one zero, their energies agreed within 0.13 meV per atom in nine of ten, but about one magnetic run in fifty ended in another state."}, "notes": ["A learned potential took the relaxation's first steps, and DFT finished it. No distortion of lower symmetry was looked for, except any that an order of spins or orbitals brings, so the crystal may be unstable against one.", "The hull is built from a list of measured and predicted phases of these elements, in the same method. Most of those were relaxed by a learned potential and then loosely by DFT, which in a few left the potential's cell as it was.", "In our tests the cohesive energies of 22 transition metals missed by 0.4 eV per atom on average, and a compound carries its elements' errors in proportion.", "The states at the Fermi level are averaged over about 0.1 eV.", "A label such as Ti1 counts that element's sites, in the structure's order.", "The formation energy is relative to ω-Ti (lower in r²SCAN than its usual form), hcp Zn and α-Ga.", "Our list of phases has no other structure of this formula, so none was compared.", "r²SCAN can give a metal moments that are too large, or that the real one lacks, and can choose the wrong order."], "values": {"formation_energy_eV_per_atom": -0.266, "energy_above_hull_meV_per_atom": 10, "cohesive_energy_eV_per_atom": 4.37, "band_gap_eV": 0.0, "states_at_fermi_level_per_eV_per_atom": 0.88, "unenhanced_sommerfeld_coefficient_mJ_per_K2_per_mol_of_atoms": 2.07, "density_g_per_cm3": 5.44, "volume_Å3_per_atom": 16.17, "magnetic_order": "antiferromagnetic", "kind_of_order_is_decided_in_this_method": true, "net_moment_μB_per_formula_unit": 0.0, "dimensions_of_bonding": 3, "is_polar": false, "nearest_neighbours_Å": {"Ti–Ga": 2.82, "Ti–Ti": 2.83, "Ti–Zn": 2.84}, "neighbours": {"Ti1": "8 Ti at 2.84 Å and 4 Zn at 2.85 Å [cuboctahedron]", "Ti2": "8 Ti (4 at 2.84 and 4 at 2.85 Å) and 4 Ga at 2.84 Å [cuboctahedron]", "Ti3": "8 Ti (4 at 2.83 and 4 at 2.84 Å) and 4 Ga at 2.85 Å [cuboctahedron]", "Ti4": "2 Ga at 2.82 Å, 8 Ti (2 at 2.83, 2 at 2.84 and 4 at 2.85 Å) and 2 Zn at 2.84 Å [cuboctahedron]", "Zn": "12 Ti (8 at 2.84 and 4 at 2.85 Å) [cuboctahedron]", "Ga": "12 Ti (4 at 2.82, 4 at 2.84 and 4 at 2.85 Å) [cuboctahedron]"}, "shortest_distances_of_other_pairs_Å": {"Zn–Ga": 3.98}, "lowest_mixture_of_other_formulas": [{"formula": "Ti3Ga", "space_group": "P6_3/mmc", "share_of_atoms": 0.667, "formation_energy_eV_per_atom": -0.346, "structure_is_from": "the Materials Project"}, {"formula": "Ti2Zn", "space_group": "I4/mmm", "share_of_atoms": 0.25, "formation_energy_eV_per_atom": -0.18, "structure_is_from": "the Materials Project"}, {"formula": "Ti", "share_of_atoms": 0.083}], "energy_above_that_mixture_meV_per_atom": 10}, "structure": {"cell": {"a": 4.027, "c": 11.965}, "sites": [["Ti", "1a", 0, 0, 0], ["Ti", "2e", 0, 0.5, 0.5], ["Ti", "2g", 0, 0, 0.3327], ["Ti", "4i", 0, 0.5, 0.167], ["Zn", "1c", 0.5, 0.5, 0], ["Ga", "2h", 0.5, 0.5, 0.3325]], "relaxed_in": "r²SCAN", "before_relaxation": {"source": "a calculated one from the Alexandria database", "space_group": "P4/mmm", "cell": {"a": 4.019, "c": 12.039}, "sites": [["Ti", "1a", 0, 0, 0], ["Ti", "2e", 0, 0.5, 0.5], ["Ti", "2g", 0, 0, 0.3332], ["Ti", "4i", 0, 0.5, 0.1671], ["Zn", "1c", 0.5, 0.5, 0], ["Ga", "2h", 0.5, 0.5, 0.3325]]}}, "run_times": {"relaxation_and_ground_state": ["The learned potential PET-MAD, first guess at the structure, which DFT may not use (12 atoms): 16 s on 4 vCPUs (AMD EPYC).", "r²SCAN single point, 13 runs (12 atoms): from 13 s (256 k-points, light settings) to 40 s (256 k-points, spin-polarised, light settings) on 4 vCPUs (AMD EPYC), summing to 6.0 min.", "r²SCAN single point, 6 runs (spin-polarised): from 19 s (12 atoms, 256 k-points, light settings) to 40 s (24 atoms, 242 k-points) on 16 vCPUs (AMD EPYC), summing to 2.4 min.", "r²SCAN relaxation, 5 runs (spin-polarised): from 17 s (12 atoms, 196 k-points, 4 steps) to 35 s (24 atoms, 98 k-points, 5 steps) on 16 vCPUs (AMD EPYC), summing to 1.9 min.", "r²SCAN single point with band energies (24 atoms, 242 k-points, bands at 70 k-points, spin-polarised): 71 s on 16 vCPUs (AMD EPYC).", "Together these used 1.9 vCPU-hours."]}}